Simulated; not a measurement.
{"formula": "Cs3Tb2DyS6", "space_group": "C2/m", "property": "point defect", "of": {"defect": "Tb vacancy"}, "method": {"name": "HSE06 supercell at one k-point, with the atoms held where r²SCAN+rVV10 left them after a search in PBEsol, and corrected for its size", "program": "VASP 6.6.1, with our DFT code for the band gap and the permittivities, and pydefect 0.10.1 for the correction", "known_error": "This sort of defect wasn't checked systematically, but donors' levels deeper than 0.1 eV were 0.3 eV from measured ones on average, and anion vacancies' 0.5 eV; it binds localised holes less deeply than our study in r²SCAN, by up to 2 eV in the widest gaps."}, "notes": ["Charges from +3 to −3 were calculated, in a supercell of 48 atoms whose images lie 11.7 Å apart. There, at one mean-value k-point, away from Γ, VASP relaxed 52 defect structures with PBEsol, and then, with r²SCAN+rVV10, the best at each charge that the defect held. A relaxation stops, often at its first step in the second functional, once it is predicted to gain under 4 meV more in the first or 8 meV in the second, and that gain is counted. One that runs out of steps may have up to 50 meV left. The size correction (after Kumagai and Oba) uses a static permittivity of 8.8 to 13.4 by axis.", "The remaining notes are on the crystal's structure and ground state.", "Tb and Dy are calculated as trivalent, with their 4f electrons held in the core, so those moments and levels are left out. Their PAW files are pslibrary's, regenerated with an added f projector that was set by agreement with VASP.", "The gap in r²SCAN+rVV10 is usually too narrow, but the 4f levels that are left out, above all Pr's and Tb's, can really lie inside a wide gap, and make the real one narrower still."], "caution": "Some of these results are doubtful; see the notes after them.", "values": {"stable_charges": null, "transition_levels": null}, "structure": {"cell": {"a": 7.043, "b": 12.2, "c": 8.36, "beta": 106.31}, "sites": [["Cs", "2a", 0, 0, 0], ["Cs", "4g", 0, 0.3331, 0], ["Tb", "4h", 0, 0.1666, 0.5], ["Dy", "2d", 0, 0.5, 0.5], ["S", "4i", 0.2291, 0, 0.6835], ["S", "8j", 0.2271, 0.334, 0.6833]], "relaxed_in": "r²SCAN+rVV10", "starting_structure": "a calculated one from the Alexandria database"}, "ground_state": {"method": "r²SCAN+rVV10", "program": "our DFT code", "energy_above_hull_meV_per_atom": 3, "magnetic_order_without_4f_moments": "none"}, "notes_on_the_results": {"notes": ["VASP then ran HSE06 on eight of the defect's structures and on the perfect cell, with the atoms held. Those are the states that were stable in r²SCAN or might become so, and the hybrid hasn't tested any other charge. The valence-band top is the perfect cell's highest level, moved by r²SCAN's step from its k-point to the true top, and the gap of 3.0 eV is HSE06's by our DFT code. The 4f electrons of Tb and Dy are held in the core, so any band edge, level or trapping that they would bring is left out.", "Its levels in HSE06 aren't settled, since not every run finished soundly.", "Counting from the valence-band top, the study from r²SCAN+rVV10's energies, in the same gap, has (+3/+1) at 0.50 eV; (+1/−2) at 1.19 eV; (−2/−3) at 1.51 eV. That study's energy at a charge of −2 isn't plain r²SCAN's, whose self-interaction tends to spread a carrier. The trapped hole's energy is taken from its orbital, as calculated in the same structure without that carrier.", "These further numbers aren't settled. By HSE06's own states, at +3, +2, +1, 0, −1, −2 and −3, (+3/+1) lies 0.55 eV above the valence-band top, the metastable (−2/−3) lies 1.11 eV above the valence-band top, (+1/−1) lies 1.28 eV above the valence-band top and (−1/−3) lies 1.46 eV above the valence-band top."]}, "run_times": {"this_property": ["Our DFT code, r²SCAN single point, 2 runs (12 atoms): 14 s (30 k-points) and 31 s (108 k-points) on 4 vCPUs (Intel Xeon).", "Our DFT code, r²SCAN single point with band energies, 2 runs (12 atoms, 30 k-points): 10 s (bands at 51 k-points) and 17 s (bands at 77 k-points) on 16 vCPUs (Intel Xeon).", "Our DFT code, r²SCAN single point with band energies, 2 runs (12 atoms): 23 s (4×4×4 k-mesh, bands at 4 k-points) and 28 s (30 k-points, bands at 36 k-points) on 4 vCPUs (Intel Xeon).", "Our DFT code, HSE06 single point with band energies (12 atoms, 30 k-points, bands at 3 k-points): 3.1 min on 16 vCPUs (Intel Xeon).", "Our DFT code, r²SCAN DFPT Γ-point phonons, permittivity and Born charges with their ground state (12 atoms, 48 k-points, 4×4×4 k-mesh for the field's response in a reduced basis, 288-point k-mesh for the sum of the electric susceptibility): 9.8 min on 16 vCPUs (Intel Xeon).", "pydefect, finite-size charge corrections, 69 runs: 1 to 3 s each on 4 vCPUs, summing to 1.9 min.", "Its runs, timed or not, include those on the perfect crystal, and the semilocal search for the defect's structures."]}}